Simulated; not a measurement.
{"formula": "PtSb", "space_group": "P2_1/m", "property": "relaxed structure and formation energy", "method": {"name": "r²SCAN", "program": "our DFT code", "known_error": "On compounds other than oxides and halides in our tests, it missed measured formation enthalpies by 0.06 eV per atom and volumes by 1.6% on average. Its competing phases and elements may have used any of our builds. Put on one zero, their energies agreed within 0.13 meV per atom in nine of ten, but about one magnetic run in fifty ended in another state."}, "notes": ["A learned potential took the relaxation's first steps, and DFT finished it. No distortion of lower symmetry was looked for, except any that an order of spins or orbitals brings, so the crystal may be unstable against one.", "The values with spin–orbit coupling rest on a further run, with no atom moved. All the others leave it out. In our tests on six compounds, our DFT code and VASP differed by 0.01 eV per atom on average in the coupling's effect on the formation energy.", "The hull is built from a list of measured and predicted phases of these elements, in the same method. Most of those were relaxed by a learned potential and then loosely by DFT, which in a few left the potential's cell as it was.", "In our tests the cohesive energies of 22 transition metals missed by 0.4 eV per atom on average, and a compound carries its elements' errors in proportion.", "The states at the Fermi level are averaged over about 0.1 eV.", "The formation energy is relative to fcc Pt and rhombohedral Sb."], "structure": {"cell": {"a": 4.088, "b": 3.759, "c": 5.367, "beta": 103.93}, "sites": [["Pt", "2e", 0.1854, 0.25, 0.1872], ["Sb", "2e", 0.3189, 0.25, 0.7123]], "relaxed_in": "r²SCAN", "before_relaxation": {"source": "a calculated one from the Alexandria database", "space_group": "P2_1/m", "cell": {"a": 4.088, "b": 3.768, "c": 5.439, "beta": 103.67}, "sites": [["Pt", "2e", 0.1762, 0.25, 0.1881], ["Sb", "2e", 0.3212, 0.25, 0.7107]]}}, "values": {"formation_energy_eV_per_atom": -0.359, "energy_above_hull_meV_per_atom": 82, "cohesive_energy_eV_per_atom": 4.47, "band_gap_eV": 0.0, "states_at_fermi_level_per_eV_per_atom": 0.43, "unenhanced_sommerfeld_coefficient_mJ_per_K2_per_mol_of_atoms": 1.01, "density_g_per_cm3": 13.15, "volume_Å3_per_atom": 20.01, "magnetic_order": "none", "formation_energy_with_spin_orbit_eV_per_atom": -0.319, "band_gap_with_spin_orbit_eV": 0.0, "states_at_fermi_level_with_spin_orbit_per_eV_per_atom": 0.42, "dimensions_of_bonding": 3, "is_polar": false, "nearest_neighbours_Å": {"Pt–Sb": 2.72}, "neighbours": {"Pt": "6 Sb at 2.72 to 2.93 Å and 2 Pt at 2.90 Å", "Sb": "6 Pt at 2.72 to 2.93 Å"}, "shortest_distances_of_other_pairs_Å": {"Sb–Sb": 3.54}, "lowest_mixture_of_other_formulas": [{"formula": "Pt3Sb2", "space_group": "R32", "share_of_atoms": 0.625, "formation_energy_eV_per_atom": -0.387, "structure_is_from": "our own calculations"}, {"formula": "PtSb2", "space_group": "Pa-3", "share_of_atoms": 0.375, "formation_energy_eV_per_atom": -0.53, "structure_is_from": "the Materials Project"}], "energy_above_that_mixture_meV_per_atom": 82}, "measured": ["Measured on PtSb (B8_1, P63/mmc): band gap 0 eV (a metal, no gap).", "Measured on SbPt (P63/mmc): formation enthalpy -105 kJ/mol (298.15 K, direct synthesis calorimetry).", "Measured on SbPt (P63/mmc): volume 20.10 Å³/atom (diffraction)."], "notes_on_the_results": {"notes": ["Another structure of this formula, a measured one (COD 1538731) in space group P6_3/mmc, lies 70 meV per atom below the crystal. That structure has a formation energy of −0.429 eV per atom and 20.9 Å³ per atom, and is listed with 4 atoms in its primitive cell. On its own mesh of k-points, that structure's gap is zero in r²SCAN.", "No lower state came from starting with parallel spins."]}, "run_times": {"relaxation_and_ground_state": ["The learned potential PET-MAD, first guess at the structure, which DFT may not use (4 atoms): 19 s on 4 vCPUs (AMD EPYC).", "Our DFT code, r²SCAN single point, 4 runs (4 atoms): from 11 s (420 k-points, light settings) to 18 s (420 k-points, spin-polarised, light settings) on 4 vCPUs (Intel Xeon), summing to 58 s.", "Our DFT code, r²SCAN relaxation, 2 runs (4 atoms, 7 steps): 10 s (486 k-points) and 36 s (2,574 k-points) on 16 vCPUs (Intel Xeon).", "Our DFT code, r²SCAN single point with band energies (4 atoms, 560 k-points, bands at 736 k-points): 6 s on 16 vCPUs (AMD EPYC).", "Our DFT code, r²SCAN single point with density of states (4 atoms, 1,792 k-points): 9 s on 16 vCPUs (AMD EPYC).", "Our DFT code, r²SCAN+SOC single point with density of states (4 atoms, 1,792 k-points): 30 s on 16 vCPUs (AMD EPYC).", "Together these used 29 vCPU-minutes."]}}